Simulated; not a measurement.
{"formula": "Rb2LiScF6", "space_group": "Fm-3m", "property": "effective masses", "method": {"name": "r²SCAN without spin–orbit coupling or phonons, as the bare bands' conductivity masses, averaged over each edge's carriers at 300 K", "program": "The DFT code and BoltzTraP2 26.3.1"}, "notes": ["The distance to the next band is the least at one k-point, among the states within 0.1 eV of the edge.", "The remaining notes are on the crystal's structure and ground state.", "The gap of a halide in r²SCAN is typically 25 to 35% too narrow, by our tests."], "caution": "Some of these results are doubtful; see the notes after them.", "values": {"electron_mass_mₑ": 16, "electron_density_of_states_mass_mₑ": 24, "effective_density_of_conduction_states_at_300_K_per_cm3": 3e+21, "conduction_bottom_at": "Γ", "distance_to_the_next_conduction_band_eV": 0.0, "hole_mass_mₑ": 4.8, "hole_density_of_states_mass_mₑ": 17, "effective_density_of_valence_states_at_300_K_per_cm3": 1.7e+21, "valence_top_at": "Γ", "distance_to_the_next_valence_band_eV": 0.0}, "structure": {"cell": {"a": 8.31}, "sites": [["Rb", "8c", 0.25, 0.25, 0.25], ["Li", "4a", 0, 0, 0], ["Sc", "4b", 0.5, 0.5, 0.5], ["F", "24e", 0.2563, 0, 0]], "relaxed_in": "r²SCAN", "starting_structure": "a calculated one from the Materials Project"}, "ground_state": {"method": "r²SCAN", "program": "dft", "energy_above_hull_meV_per_atom": 0, "magnetic_order": "none"}, "notes_on_the_results": {"notes": ["Three bands meet at the conduction bottom, to within 5 meV.", "Three bands meet at the valence top, to within 5 meV."], "on_the_method": {"known_error": "We have no test on bands as narrow as its electrons' and holes', whose masses depend strongly on the functional, and whose real carriers often hop as small polarons."}}, "run_times": {"this_property": ["r²SCAN single point with band energies, 3 runs (10 atoms, 4×4×4 k-mesh): from 5 s (bands at 65 k-points) to 12 s (bands at 20 k-points) on 4 vCPUs, summing to 24 s.", "r²SCAN single point with band energies, 2 runs (10 atoms, 4×4×4 k-mesh, bands at 320 k-points): 5 to 7 s each on 16 vCPUs.", "BoltzTraP2, band interpolation and Boltzmann transport (10 atoms, 9 bands, 169 irreducible k-points): 7 s on 4 vCPUs (AMD EPYC).", "Together these used 5.3 vCPU-minutes."]}}